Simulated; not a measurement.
{"formula": "CaLaO(BO3)", "space_group": "Pnma", "property": "electronic permittivity and Born charges", "method": {"name": "HSE06 perturbation theory, with the ions held, on the structure from r²SCAN", "program": "dft", "known_error": "In our tests of HSE06 on 19 crystals without moments, the electronic permittivity was typically 2% from the measured one, and at worst 35% too low."}, "notes": ["The indices and the reflectance, at normal incidence, hold well below the gap and above the vibrations, and the polarisability is by Clausius and Mossotti's relation. A single permittivity is a mean over directions, and the single index and the reflectance follow from the mean electronic permittivity. The principal indices are listed lowest first, and the birefringence is their spread.", "Tensors have x along a and y in the plane of a and b, and a Born tensor is that of the atom at its site's listed position, with a row for each direction of the field. An element's sites are numbered in the structure's order.", "The structure's stability wasn't tested in HSE06.", "The remaining notes are on the crystal's structure and ground state.", "The gap in r²SCAN is typically 20 to 30% too narrow, by our tests."], "structure": {"cell": {"a": 10.615, "b": 3.788, "c": 10.026}, "sites": [["Ca", "4c", 0.0764, 0.25, 0.1904], ["La", "4c", 0.1293, 0.25, 0.5802], ["B", "4c", 0.1875, 0.25, 0.872], ["O", "4c", 0.0621, 0.25, 0.8327], ["O", "4c", 0.2179, 0.25, 0.0065], ["O", "4c", 0.2813, 0.25, 0.7746], ["O", "4c", 0.4938, 0.25, 0.1072]], "relaxed_in": "r²SCAN", "starting_structure": "a guess, made by putting other elements into another crystal's structure, and relaxing or resizing it with learned potentials"}, "values": {"electronic_permittivity": 3.04, "refractive_index": 1.74, "principal_refractive_indices": [1.731, 1.739, 1.758], "birefringence": 0.026, "reflectance_below_the_gap": 0.073, "electronic_polarisability_Å3_per_formula_unit": 9.73, "electronic_permittivity_tensor": [[3.02, 0, 0], [0, 3.0, 0], [0, 0, 3.09]], "born_charges_e": [{"site": "Ca", "mean": 2.42, "tensor": [[2.5, 0, -0.3], [0, 2.31, 0], [-0.43, 0, 2.46]]}, {"site": "La", "mean": 3.81, "tensor": [[3.53, 0, 0.46], [0, 4.37, 0], [0.37, 0, 3.54]]}, {"site": "B", "mean": 2.0, "tensor": [[2.6, 0, 0.56], [0, 0.36, 0], [0.33, 0, 3.03]]}, {"site": "O1", "mean": -1.88, "tensor": [[-2.48, 0, -0.38], [0, -1.31, 0], [-0.34, 0, -1.86]]}, {"site": "O2", "mean": -2.03, "tensor": [[-1.81, 0, -0.57], [0, -1.56, 0], [-0.34, 0, -2.72]]}, {"site": "O3", "mean": -1.88, "tensor": [[-2.15, 0, 0.01], [0, -1.24, 0], [0.11, 0, -2.25]]}, {"site": "O4", "mean": -2.44, "tensor": [[-2.2, 0, 0.17], [0, -2.93, 0], [0.16, 0, -2.2]]}]}, "ground_state": {"method": "r²SCAN", "program": "dft", "energy_above_hull_meV_per_atom": 29, "magnetic_order": "none"}, "run_times": {"this_property": ["HSE06 single point (28 atoms, 6 k-points): 12 s on 16 vCPUs (AMD EPYC).", "HSE06 DFPT permittivity and Born charges with their ground state (28 atoms, 6 k-points, further k-points of its own for the field's response): 60 s on 16 vCPUs (AMD EPYC).", "Together these used 19 vCPU-minutes."]}}